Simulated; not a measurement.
{"material": "NiSb₃ with Co on 1 of 8 Ni sites and Al on 7 of 24 Sb sites", "family": "alloyed compounds of solder joints and wire bonds", "design": {"compound": "NiSb3", "pad_additive": "Co", "pad_percent": 10, "solder_additive": "Al", "solder_percent": 30}, "formula": "Ni7CoSb17Al7", "started_from": "a structure of the plain compound from a list of calculated crystals, which a learned potential may have relaxed", "space_group_of_that_start": "Im-3", "method": "r²SCAN, at 0 K, with the cell and atoms relaxed and without spin–orbit coupling", "check_against_measurements": {"summary": "For plain compounds the change of volume passed its check against diffraction, where differences between two missed by 1.6 percentage points (root mean square, 106 crystals), or 2.1 for those of Fe and Co (19). So did an additive's effect on it in alloys without Fe or Co, missing by 0.8 in 10 series. The heat was compared with calorimetry on 52 crystals, and on 11 additions, whose effects it missed by 3.7 kJ for each mole of atoms, against a bar of 2.5, and the energy above rivals is unchecked.", "properties": {"change of volume": {"bar": "missed, with an error in an additive's effect of 1.01 percentage points in alloys with Fe or Co, the only ones that missed, against a bar of 1 and 1.7 for predicting no change", "least_change_taken_as_resolved": "2.2 percentage points"}, "heat of reaction": {"bar": "missed, with an error in a change of 11 kJ for each mole of atoms, against a bar of 8 and 27 for predicting no change", "least_change_taken_as_resolved": "11.1 kJ/mol of atoms"}}}, "warnings": "The compound is in the lowest of the ordered structures that were tried, which isn't always the one that is known, and it may form only when hot or under pressure. Most measured compounds of Cu, Ni, Fe and Co give out more heat than is calculated, so a positive heat needn't mean that one doesn't form. The rivals are the elements and a list of binary compounds, calculated in the same way, with no solid solutions or ternary compounds. Phonons aren't tested.", "volume_change_on_forming_from_the_solid_elements_percent": -2.29, "heat_of_formation_kJ_per_mole_of_atoms": -14.54, "energy_above_its_rivals_kJ_per_mole_of_atoms": 15.82, "rivals_lowest_mixture_by_shares_of_the_atoms": {"Sb": 0.437, "CoSb3": 0.125, "NiAl": 0.437}, "largest_move_of_an_atom_on_relaxing_angstrom": 0.82, "largest_strain_of_the_cells_shape_percent": 0.3, "passes_the_test_of_stability": false, "test_of_stability": "On relaxing, no atom moves by over 0.6 Å and the cell's shape strains by at most 12%. The crystal also lies at most 5 kJ for each mole of atoms above its rivals, or, if the compound without additives already lies above its own rivals, at most 5 kJ more than that.", "volume_cubic_angstrom_per_atom": 22.378, "density_g_per_cm3": 6.327, "structure_before_relaxing": {"cell_angstrom": [[8.9474, 0.0, 0.0], [0.0, 8.9474, 0.0], [0.0, 0.0, 8.9474]], "symbols": ["Co", "Ni", "Ni", "Ni", "Al", "Sb", "Sb", "Al", "Sb", "Sb", "Sb", "Al", "Sb", "Sb", "Sb", "Sb", "Ni", "Ni", "Ni", "Ni", "Sb", "Sb", "Sb", "Sb", "Sb", "Al", "Al", "Sb", "Sb", "Al", "Al", "Sb"], "fractional_positions": [[0.25, 0.75, 0.75], [0.75, 0.25, 0.75], [0.25, 0.25, 0.25], [0.25, 0.25, 0.75], [0.66173, 0.15949, 0.0], [0.83827, 0.34051, 0.5], [0.16173, 0.34051, 0.5], [0.33827, 0.15949, 0.0], [-0.0, 0.66173, 0.84051], [0.5, 0.83827, 0.65949], [0.5, 0.16173, 0.65949], [0.0, 0.33827, 0.84051], [0.15949, 0.0, 0.33827], [0.34051, 0.5, 0.16173], [0.34051, 0.5, 0.83827], [0.15949, 0.0, 0.66173], [0.75, 0.25, 0.25], [0.25, 0.75, 0.25], [0.75, 0.75, 0.75], [0.75, 0.75, 0.25], [0.16173, 0.65949, 0.5], [0.33827, 0.84051, 0.0], [0.66173, 0.84051, 0.0], [0.83827, 0.65949, 0.5], [0.5, 0.16173, 0.34051], [0.0, 0.33827, 0.15949], [0.0, 0.66173, 0.15949], [0.5, 0.83827, 0.34051], [0.65949, 0.5, 0.83827], [0.84051, 0.0, 0.66173], [0.84051, 0.0, 0.33827], [0.65949, 0.5, 0.16173]]}, "structure_after_relaxing": {"cell_angstrom": [[8.9535, -0.0002, 0.0032], [-0.0002, 8.943, 0.0225], [0.0032, 0.0227, 8.9431]], "symbols": ["Co", "Ni", "Ni", "Ni", "Al", "Sb", "Sb", "Al", "Sb", "Sb", "Sb", "Al", "Sb", "Sb", "Sb", "Sb", "Ni", "Ni", "Ni", "Ni", "Sb", "Sb", "Sb", "Sb", "Sb", "Al", "Al", "Sb", "Sb", "Al", "Al", "Sb"], "fractional_positions": [[0.25187, 0.74769, 0.75231], [0.75452, 0.24919, 0.74679], [0.24928, 0.24736, 0.25052], [0.24925, 0.24575, 0.74601], [0.75095, 0.17827, -0.00387], [0.84267, 0.33855, 0.49858], [0.16467, 0.3442, 0.49913], [0.2563, 0.17121, -0.003], [0.00263, 0.64426, 0.86477], [0.50204, 0.8315, 0.65991], [0.50535, 0.15485, 0.6665], [0.00152, 0.31277, 0.83225], [0.13612, -0.00027, 0.33246], [0.33026, 0.49706, 0.15904], [0.33761, 0.49351, 0.83603], [0.13719, -0.00394, 0.67876], [0.75509, 0.25073, 0.24854], [0.25066, 0.75279, 0.24791], [0.75295, 0.74747, 0.7539], [0.75263, 0.75173, 0.24549], [0.16679, 0.6618, 0.50089], [0.32275, 0.86753, -0.0029], [0.67847, 0.86957, -0.00155], [0.84408, 0.67502, 0.49763], [0.50498, 0.15734, 0.33195], [0.00207, 0.26336, 0.16623], [0.00054, 0.72254, 0.15813], [0.50441, 0.83542, 0.34078], [0.66045, 0.49274, 0.83736], [0.83482, 0.00116, 0.72951], [0.83078, 0.00077, 0.27006], [0.66629, 0.4981, 0.15989]]}, "additives_sites": "One ordered arrangement, the lowest that the learned potential PET-MAD found on relaxing candidates. It also gave the starting volume.", "run_times": ["search of arrangements with the learned potential PET-MAD (32 atoms): 251 s on 16 vCPUs (AMD EPYC).", "r²SCAN relaxation of the cell (32 atoms): 5,836 s on 16 vCPUs (Intel Xeon).", "r²SCAN relaxation of the cell (32 atoms): 439 s on 60 vCPUs (AMD EPYC).", "r²SCAN bands in the DFT code (32 atoms): 95 s on 60 vCPUs (AMD EPYC)."]}